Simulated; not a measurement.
{"formula": "IrAgZn6", "space_group": "Pmm2", "property": "orbital make-up of the electronic states", "method": {"name": "r²SCAN, with Löwdin's projections of the states", "program": "our DFT code", "known_error": "In our tests on 61 crystals, our DFT code and VASP agreed within 0.05 eV on a centre and 1 point on a share nine times in ten, but another choice of orbitals often changes a share by 10 to 60% of itself, and typically moves a centre by 0.1 eV, or by 0.3 for an early metal's d and 0.7 for a metal's p."}, "notes": ["Our DFT code projects the states on free atoms' orbitals, made orthogonal by Löwdin's method, and our own script averages over energy, so counts and shares are approximate.", "A shell's centre is the mean energy of the middle 80% of its filled states, over all its element's atoms, and its marks are the means around their 10% and 90% points. Its count includes its share of the bonds, so a formally empty shell has one too.", "In our tests against measurement (in arXiv:1505.05245 and arXiv:2007.11150), r²SCAN put the d states of Zn and Cd 1.6 to 3.2 eV too high.", "Energies are from the Fermi level, and states are counted down to −12 eV, or −17 for Zn 3d. A shell may have gaps between its marks, so its centre is a mean and needn't be a level. Weight in a distant band can pull a mark far out, and the centre too.", "Densities of states are of both spins, and are converged to about 5%, except beside narrow peaks and in dips. Those at the Fermi level are averaged over about 0.1 eV, so beside a steep edge they take in its tail.", "These states are calculated without spin–orbit coupling, which would split Ir 5d."], "caution": "Some of these results are doubtful; see the notes after them.", "values": {"filled_shells": {"Ir 5d": {"electrons_per_atom": 8.6, "centre_eV": -2.7, "lower_mark_eV": -5.5, "upper_mark_eV": -1.0}, "Ag 4d": {"electrons_per_atom": 9.8, "centre_eV": -5.79, "lower_mark_eV": -7.5, "upper_mark_eV": -4.6}, "Zn 3d": {"electrons_per_atom": 10.0, "centre_eV": -7.8, "lower_mark_eV": -8.4, "upper_mark_eV": -7.1}}, "states_at_the_fermi_level_per_eV_per_atom": 0.28, "mean_states_per_eV_per_atom_in_ranges_from_the_fermi_level": {"−1.5 to 0 eV": 0.34, "−0.3 to 0 eV": 0.27, "0 to 0.3 eV": 0.29, "0 to 1.5 eV": 0.26}, "shares_at_the_fermi_level_percent": {"Ir 5d": 25, "Zn 3d": 2, "Ag 4d": 2, "the rest": 72}, "states_at_the_fermi_level_per_eV_per_atom_of_its_element": {"Ir 5d": 0.55, "Ag 4d": 0.04, "Zn 3d": 0.008}}, "structure": {"cell": {"a": 4.342, "b": 5.371, "c": 4.857}, "sites": [["Ir", "1a", 0, 0, 0], ["Ag", "1d", 0.5, 0.5, 0.3271], ["Zn", "1b", 0, 0.5, -0.0027], ["Zn", "1c", 0.5, 0, 0.3046], ["Zn", "2g", 0, 0.2367, 0.5042], ["Zn", "2h", 0.5, 0.2462, 0.8251]], "relaxed_in": "r²SCAN", "starting_structure": "a calculated one from the Open Quantum Materials Database"}, "ground_state": {"method": "r²SCAN", "program": "our DFT code", "energy_above_hull_meV_per_atom": 49, "magnetic_order": "none"}, "notes_on_the_results": {"notes": ["Within 1.5 eV of the Fermi level the density of states, per eV and atom and averaged over about 0.1 eV, is highest (0.39) at −1.00 eV. Within 1.5 eV of the Fermi level it is lowest (0.23) at the upper end of that range.", "The rest of the states lies in shells that aren't named, such as most elements' outer s, or in no orbital, as between the atoms. At the Fermi level it is so large that the named shells are a poor description. Most metals' empty p shells aren't projected on, so their neighbours' counts and shares take in part of that weight."]}, "run_times": {"this_property": ["Our DFT code, r²SCAN single point with density of states (8 atoms, 448 k-points, 2,520-point k-mesh for the density of states): 28 s on 16 vCPUs (AMD EPYC)."]}}